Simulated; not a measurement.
{"formula": "SrPd2SiP", "space_group": "I4mm", "property": "orbital make-up of the electronic states", "method": {"name": "r²SCAN, with Löwdin's projections of the states", "program": "our DFT code", "known_error": "In our tests on 61 crystals, our DFT code and VASP agreed within 0.05 eV on a centre and 1 point on a share nine times in ten, but another choice of orbitals often changes a share by 10 to 60% of itself, and typically moves a centre by 0.1 eV, or by 0.3 for an early metal's d and 0.7 for a metal's p."}, "notes": ["Our DFT code projects the states on free atoms' orbitals, made orthogonal by Löwdin's method, and our own script averages over energy, so counts and shares are approximate.", "A shell's centre is the mean energy of the middle 80% of its filled states, over all its element's atoms, and its marks are the means around their 10% and 90% points. Its count includes its share of the bonds, so a formally empty shell has one too.", "Energies are from the Fermi level, and states are counted down to −12 eV, or −17 for Si 3p and P 3p. A shell may have gaps between its marks, so its centre is a mean and needn't be a level. Weight in a distant band can pull a mark far out, and the centre too.", "Densities of states are of both spins, and are converged to about 5%, except beside narrow peaks and in dips. Those at the Fermi level are averaged over about 0.1 eV, so beside a steep edge they take in its tail.", "The rest of the states lies in shells that aren't named, such as most elements' outer s, or in no orbital, as between the atoms. Most metals' empty p shells aren't projected on, so their neighbours' counts and shares take in part of that weight.", "The empty d shell of Sr is projected on for the shares, and not for the counts.", "The d shell of Sr is wide enough to take in part of the neighbours' states, so its weight at the Fermi level can be too high."], "structure": {"cell": {"a": 4.253, "c": 9.927}, "sites": [["Sr", "2a", 0, 0, 0], ["Pd", "4b", 0, 0.5, 0.2487], ["Si", "2a", 0, 0, 0.3752], ["P", "2a", 0, 0, 0.6081]], "relaxed_in": "r²SCAN", "starting_structure": "a calculated one from the Open Quantum Materials Database"}, "values": {"filled_shells": {"Pd 4d": {"electrons_per_atom": 9.3, "centre_eV": -3.49, "lower_mark_eV": -5.2, "upper_mark_eV": -1.6}, "Si 3p": {"electrons_per_atom": 2.9, "centre_eV": -3.59, "lower_mark_eV": -6.7, "upper_mark_eV": -0.5}, "P 3p": {"electrons_per_atom": 4.0, "centre_eV": -3.71, "lower_mark_eV": -6.3, "upper_mark_eV": -0.7}}, "states_at_the_fermi_level_per_eV_per_atom": 0.41, "mean_states_per_eV_per_atom_in_ranges_from_the_fermi_level": {"−1.5 to 0 eV": 0.54, "−0.3 to 0 eV": 0.49, "0 to 0.3 eV": 0.36, "0 to 1.5 eV": 0.29}, "shares_at_the_fermi_level_percent": {"Pd 4d": 34, "Si 3p": 23, "Sr 4d": 16, "P 3p": 14, "the rest": 15}, "states_at_the_fermi_level_per_eV_per_atom_of_its_element": {"Sr 4d": 0.32, "Pd 4d": 0.34, "Si 3p": 0.46, "P 3p": 0.28}}, "ground_state": {"method": "r²SCAN", "program": "our DFT code", "energy_above_hull_meV_per_atom": 63, "magnetic_order": "none"}, "notes_on_the_results": {"notes": ["Within 1.5 eV of the Fermi level the density of states, per eV and atom and averaged over about 0.1 eV, is highest (0.67) at −0.90 eV. It stays above half of that from −1.83 to +0.23 eV, which reaches beyond those 1.5 eV. Within 1.5 eV of the Fermi level it is lowest (0.19) at the upper end of that range."]}, "run_times": {"this_property": ["Our DFT code, r²SCAN single point with density of states, 2 runs (5 atoms, 9×9×9 k-mesh, 17×17×17 k-mesh for the density of states): 37 to 44 s each on 4 vCPUs (AMD EPYC).", "Of these, the runs added for the analysis of the shells (methods run: r²SCAN) used 2.9 vCPU-minutes.", "Of these, the runs added for the analysis of the Fermi level (methods run: r²SCAN) used 2.5 vCPU-minutes.", "A calculation may also rest on runs that weren't added for it."]}}